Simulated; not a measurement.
{"formula": "Eu3GdAl8", "space_group": "R3m", "property": "electric field gradients and quadrupole couplings", "method": {"name": "r²SCAN", "program": "dft", "known_error": "In our tests on 74 crystals, none a known magnet or with a U, 83 quadrupole couplings lay typically 10% from the measured ones, but small ones can be far off, and in four salts with nearly degenerate d orbitals Fe's Mössbauer splittings were mostly 1.6 to 3 times too large."}, "notes": ["The gradients are for atoms at rest. Vzz is the tensor's principal value of largest size. A coupling is the size of eQVzz/h, for the isotope's tabulated quadrupole moment Q (Stone, IAEA, INDC(NDS)-0833, 2021). A site's number counts its element's sites in the structure's order.", "Spin–orbit coupling is left out, which can move the gradients at and beside Eu and Gd. In our tests it moved some heavy elements' by next to nothing, and Bi's in Bi₂Se₃ by over half.", "The gradient at Gd is less sure than the known error says: in our tests on three metals, Gd's was 0.4 to 1.6 times the measured one.", "We haven't compared a gradient at Eu with measurement, so the known error doesn't cover it.", "The gradients are those of the magnetic state, whose order, uneven filling of the orbitals or slight distortion can give a site a gradient or an asymmetry that the structure's symmetry forbids. Where it makes a site's atoms differ, the largest is given. An NQR line leaves out the hyperfine field of that order, which would split it.", "The remaining notes are on the crystal's structure and ground state.", "r²SCAN puts Eu's filled 4f levels too high, which narrows the gap of a compound of divalent Eu or closes it, and its volume can be 5% too small.", "r²SCAN can choose the wrong magnetic order in a metal."], "structure": {"cell": {"a": 5.662, "c": 27.63}, "sites": [["Eu", "3a", 0, 0, 0], ["Eu", "3a", 0, 0, 0.124], ["Eu", "3a", 0, 0, 0.4982], ["Gd", "3a", 0, 0, 0.6237], ["Al", "3a", 0, 0, 0.3116], ["Al", "3a", 0, 0, 0.8112], ["Al", "9b", 0.1661, 0.8339, 0.896], ["Al", "9b", 0.1674, 0.8326, 0.3936]], "relaxed_in": "r²SCAN", "starting_structure": "a guess, made by putting other elements into another crystal's structure, and relaxing or resizing it with learned potentials"}, "values": {"sites": {"Eu1": {"Vzz_1e21_V_per_m2": 5.47, "asymmetry": 0.0, "isotope": "151Eu", "quadrupole_coupling_size_MHz": 120, "highest_NQR_line_MHz": 35.9}, "Eu2": {"Vzz_1e21_V_per_m2": 1.51, "asymmetry": 0.0, "isotope": "151Eu", "quadrupole_coupling_size_MHz": 33.0, "highest_NQR_line_MHz": 9.89}, "Eu3": {"Vzz_1e21_V_per_m2": -1.71, "asymmetry": 0.0, "isotope": "151Eu", "quadrupole_coupling_size_MHz": 37.4, "highest_NQR_line_MHz": 11.2}, "Gd": {"Vzz_1e21_V_per_m2": 1.63, "asymmetry": 0.0, "isotope": "155Gd", "quadrupole_coupling_size_MHz": 50.2, "highest_NQR_line_MHz": 25.1}, "Al1": {"Vzz_1e21_V_per_m2": 0.85, "asymmetry": 0.0, "Vzz_axis": "along c", "isotope": "27Al", "quadrupole_coupling_size_MHz": 3.03, "highest_NQR_line_MHz": 0.908}, "Al2": {"Vzz_1e21_V_per_m2": 1.12, "asymmetry": 0.0, "Vzz_axis": "along c", "isotope": "27Al", "quadrupole_coupling_size_MHz": 3.98, "highest_NQR_line_MHz": 1.2}, "Al3": {"Vzz_1e21_V_per_m2": 0.97, "asymmetry": 0.1, "Vzz_axis": "at 32° to its shortest bond (to Al)", "isotope": "27Al", "quadrupole_coupling_size_MHz": 3.44, "highest_NQR_line_MHz": 1.03}, "Al4": {"Vzz_1e21_V_per_m2": 1.14, "asymmetry": 0.02, "Vzz_axis": "at 37° to its shortest bond (to Al)", "isotope": "27Al", "quadrupole_coupling_size_MHz": 4.06, "highest_NQR_line_MHz": 1.22}}}, "ground_state": {"method": "r²SCAN", "program": "dft", "energy_above_hull_meV_per_atom": 6, "magnetic_order": "antiferromagnetic"}, "notes_on_the_results": {"notes": ["By Löwdin's projections, Al2's p orbital along the axis of Vzz holds 0.63 electrons, and the two across it 0.75 each on average; Al3's p orbital along the axis of Vzz holds 0.64 electrons, and the two across it 0.76 each on average; Al4's p orbital along the axis of Vzz holds 0.63 electrons, and the two across it 0.76 each on average. These counts move charge from anions to cations, so they compare only between sites with like neighbours, and to about 0.03 electron. In our tests an imbalance of under 0.2 electron followed the gradient poorly.", "At Eu1, Eu2, Eu3 and Gd, a coarser mesh of k-points may change the gradient by up to a quarter, or by 0.04 × 10²¹ V/m² where it is small."]}, "run_times": {"this_property": ["r²SCAN single point with electric field gradients, 2 runs (24 atoms, spin-polarised): 1.7 min (196 k-points) and 3.2 min (432 k-points) on 16 vCPUs (Intel Xeon).", "r²SCAN single point (24 atoms, 196 k-points, spin-polarised): 2.5 min on 16 vCPUs (Intel Xeon).", "Together these used 2.0 vCPU-hours."]}}